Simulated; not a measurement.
{"formula": "ZrS2", "space_group": "P-3m1", "property": "point defect", "of": {"defect": "interstitial H"}, "method": {"name": "HSE06 supercell at one k-point, with the atoms relaxed from where r²SCAN+rVV10 left them after a search in PBEsol, and corrected for its size, with r²SCAN+rVV10's changes of energy in a larger supercell of 108 atoms", "program": "VASP 6.6.1, with our DFT code for the band gap and the permittivities, and pydefect 0.10.1 for the correction", "known_error": "Hydrogen's levels were 0.09 eV from measured ones on average in eight semiconductors; those tests had no larger supercell and no relaxation in the hybrid."}, "notes": ["Charges from +1 to −1 were calculated, in a supercell of 54 atoms whose images lie 11.0 Å apart. There, at one mean-value k-point, away from Γ, VASP relaxed 13 defect structures with PBEsol, and then, with r²SCAN+rVV10, the best at each charge that the defect held. A relaxation stops, often at its first step in the second functional, once it is predicted to gain under 4 meV more in the first or 8 meV in the second, and that gain is counted. One that runs out of steps may have up to 50 meV left. The size correction (after Kumagai and Oba) uses a static permittivity of 6 to 43 by axis.", "Only the nearest neighbours are listed, so longer bonds may be left out.", "The remaining notes are on the crystal's structure and ground state.", "The gap in r²SCAN+rVV10 is typically 20 to 30% too narrow, by our tests."], "caution": "Some of these results are doubtful; see the notes after them.", "structure": {"cell": {"a": 3.674, "c": 5.862}, "sites": [["Zr", "1a", 0, 0, 0], ["S", "2d", "1/3", "2/3", 0.2461]], "relaxed_in": "r²SCAN+rVV10", "starting_structure": "a calculated one from the Materials Project"}, "values": {"host_band_gap_eV": 1.71, "stable_charges": [1, -1], "further_charges_may_be_stable": true, "transition_levels": [{"charges": "+1/-1", "above_valence_band_eV": 1.64, "below_conduction_band_eV": 0.07}]}, "ground_state": {"method": "r²SCAN+rVV10", "program": "our DFT code", "energy_above_hull_meV_per_atom": 0, "magnetic_order": "none"}, "notes_on_the_results": {"notes": ["VASP then relaxed the perfect cell and three of the defect's structures in HSE06, on the same lattice but without dispersion forces. The perfect cell's atoms moved by up to 0.02 Å, which gained 0.05 eV, and the defect's structures were given the same moves beforehand. The valence-band top is the perfect cell's highest level, moved by r²SCAN's step from its k-point to the true top. The gap of 1.71 eV is HSE06's by our DFT code on r²SCAN's structure, plus the 0.04 eV by which relaxing widened it at the cell's k-point.", "With r²SCAN+rVV10, VASP also relaxed the states that are stable or nearly so in a larger supercell, of 108 atoms whose images lie 14.0 Å apart, and corrected them likewise. That changed their energies by +0.03 eV at +1, 0.00 eV at 0 and −0.10 eV at −1. HSE06 wasn't run in that cell, and its energies at those charges are given the same changes.", "As the Fermi level rises through the gap, the defect's charge goes from +1 to −1. (+1/−1) lies 1.64 eV above the valence-band top and 0.07 eV below the conduction-band bottom. It takes more than one electron at once, but there the charge 0 lies 0.05 eV higher by a hydrogen-like estimate, so near that a negative U isn't shown.", "Counting from the valence-band top, the study from r²SCAN+rVV10's energies, in HSE06's gap of 1.67 eV on r²SCAN's structure, has (+1/−1) at 1.56 eV.", "At a charge of +1, it has 1 S at 1.35 Å. At a charge of −1, it has 3 Zr at 2.06 Å and 4 S at 2.36 to 2.43 Å.", "The defect's own relaxation in HSE06 gained 0.02 eV at +1, 0.01 eV at 0 and 0.01 eV at −1.", "From H₂ gas at 1000 K and 1 bar, whatever else that would form, H⁺ costs −0.09 eV with the Fermi level at the valence-band top.", "The level (+1/−1) lies so near the conduction-band bottom that the charge −1 may not be stable."]}, "run_times": {"this_property": ["Our DFT code, r²SCAN single point, 2 runs (3 atoms): 5 s (144 k-points) and 6 s (700 k-points) on 4 vCPUs (AMD EPYC).", "Our DFT code, r²SCAN single point with band energies, 3 runs (3 atoms): from 3 s (144 k-points, bands at 41 k-points) to 6 s (144 k-points, bands at 127 k-points) on 4 vCPUs (AMD EPYC), summing to 13 s.", "Our DFT code, HSE06 single point with band energies (3 atoms, 288 k-points, bands at 3 k-points): 21 s on 16 vCPUs (AMD EPYC).", "Our DFT code, r²SCAN DFPT Γ-point phonons, permittivity and Born charges with their ground state (3 atoms, 288 k-points, 288-point k-mesh for the density and further k-points of its own for the field's response): 17 s on 4 vCPUs (AMD EPYC).", "pydefect, finite-size charge corrections, 18 runs: 2 to 3 s each on 4 vCPUs, summing to 38 s.", "Its runs, timed or not, include those on the perfect crystal, and the semilocal search for the defect's structures."]}}